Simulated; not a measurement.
{"material": "amorphous SiO₂/largely crystalline HfO₂ with an oxide layer of 50% Nb and 50% Tm, at 10.9×10¹⁴ cations/cm²", "family": "thinner and thicker dipole layers between amorphous silica and largely crystalline hafnia", "design": {"dopant": "Nb", "codopant": "Tm", "share": 50, "cations": 12}, "added_cations_1e14_per_cm2": {"Nb": 5.44, "Tm": 5.44}, "method": "Learned potentials made this structure. NEP89 quenched the two films, and PET-MAD relaxed them, and then, with every mass set to 25 u, melted the middle of the stack at 5000 K, held it at 3200 K for 4.5 ps, cooled it to 1400 K in 9 ps and then to 100 K, and relaxed it. r²SCAN in our DFT code at 500 eV (PAW, Γ point, dipole correction) then relaxed it for up to 12 steps, towards 0.12 eV/Å. Atoms tagged 0 stayed where the potentials put them, and those tagged 2 moved as one body. The undoped stacks' and crystalline oxides' values were calculated beforehand in our DFT code, with the same PAW files. A threshold shift is the vacuum step of a blank, which is the same stack with a layer of HfO₂, less this stack's. The learned potential is poor for open 4f shells, so it melted Lu in place of Tm, and only the DFT relaxation tells the two apart. There Tm is trivalent, with its 4f electrons held in the core, so their levels are left out of the gap. The blank's layer has as many cations as this one. What HSE06 adds to the blank is taken from a blank with eight. No cell was tested for whether bonds still join the silica to the hafnia.", "check_against_measurements": "At this dose the method failed its check. With La, Al and Y, mean shifts from the blank were 0.37 V off, where predicting no shift gives 0.29, though the three came out in the measured order. From the stack with no layer, which wasn't the check's zero, they were 0.20 V off. The measured values were interpolated or scaled from other doses, and the other elements and quantities are unchecked at this one. No measured shift was compared for Nb. No measured shift was compared for Tm.", "limits": "There is no silicon channel, gate metal or fixed charge, and the layer was put at the interface by hand. The potentials have no explicit long-range electrostatics. PET-MAD's energies favour large dipoles more than r²SCAN's do, so it probably exaggerates differences between layers. The slab's free faces can set its gap. The melt's height is fixed by an assumed volume for each oxide, which the added thickness mostly repeats.", "note": "This is one small glass. Its step scatters from glass to glass by 0.6 to 1.2 V, depending on the layer, so only the mean of many is a prediction. A state's shares are as our DFT code divides it among the atoms, and another division would give other shares.", "caution": "Some of these results are doubtful; see the notes after them.", "zero_of_the_shifts": "The blank only adds HfO₂ to HfO₂, which should shift nothing, yet its vacuum step lies 0.41 ± 0.05 V from that of the stack with no layer, for an unknown cause. So the zero of these shifts is unsure by about that much, and those from the blank were mostly more negative than the measured ones. This layer's mean shift is negative from the blank and positive from the stack with no layer, so the calculation doesn't show which way it moves a threshold.", "threshold_shift_of_all_cells_V": {"mean": -0.107, "standard_error": 0.078, "cells": 128, "mean_from_the_stack_with_no_layer": 0.303}, "r2SCAN": {"vacuum_step_hafnia_less_silica_eV": -1.477, "slab_gap_eV": 2.831, "highest_filled_state_shares": {"O": 0.95, "Si": 0.0, "Hf": 0.05, "Tm": 0.0, "Nb": 0.0}, "lowest_empty_state_shares": {"O": 0.29, "Si": 0.01, "Hf": 0.02, "Tm": 0.01, "Nb": 0.67}, "threshold_shift_V": -1.07, "largest_force_left_eV_per_angstrom": 0.106, "dopants": {"Nb": {"effective_coordination_number": 5.04, "oxygen_bond_angstrom": 1.944, "share_of_its_oxygens_on_Si": 0.19, "share_of_its_oxygens_on_Hf": 0.41}, "Tm": {"effective_coordination_number": 5.35, "oxygen_bond_angstrom": 2.197, "share_of_its_oxygens_on_Si": 0.54, "share_of_its_oxygens_on_Hf": 0.21}}, "Si_O_Si_bridges": 41, "oxygens_on_one_Si": 14, "O_O_bonds": 0}, "structure_from_the_learned_potentials": {"cell_angstrom": [10.5, 10.5, 31.0], "elements": "O O Si O O O O Si Si O O Si O O O Si O O Si Si Si O O Si O O O Si O O Si Si O O O O O Si Si O O O Si Si O O Si O O Si O O O O O O O O O Si O Si Si O O O O Si Si O O Si Hf O O O Hf Hf O O O Hf O Hf O Hf Hf O O Hf Hf O O O O Hf O O O O Hf Hf O Hf Hf O O O O O O O O O Hf Hf Hf Hf O O O O O Hf O O Hf O O O O Hf O O O Hf Hf O O O Hf O O O O O Tm O O O O O Tm O Tm O O O O Nb O Nb O O Nb O Nb O O O Tm Tm O O O Tm O Nb Nb O", "tags": "100010111010110001101101111100110011101101010001000101011110010100001000112212121111212222222122211212122112112211121222122111111112122211221221111111111111111111111111111111111111", "positions_angstrom": [[10.474, 3.408, 9.789], [0.514, 7.755, 8.03], [7.578, 5.099, 6.068], [5.448, 2.96, 7.422], [2.16, 3.59, 11.029], [6.96, 9.418, 5.851], [6.778, 4.556, 15.55], [9.129, 4.249, 9.603], [2.757, 0.474, 9.522], [1.35, 4.02, 5.484], [0.451, 8.375, 13.499], [0.034, 3.964, 6.468], [1.409, 1.298, 9.794], [5.388, 10.422, 12.587], [3.249, 5.728, 5.714], [6.077, 6.374, 8.322], [7.47, 6.648, 5.494], [9.59, 5.842, 9.462], [0.968, 2.554, 10.679], [3.808, 7.034, 6.478], [5.087, 4.944, 10.683], [8.348, 4.221, 11.018], [5.039, 7.69, 5.649], [10.252, 1.221, 13.314], [7.585, 2.648, 13.064], [8.251, 3.13, 8.644], [7.367, 1.758, 10.555], [3.612, 1.868, 14.84], [6.71, 7.757, 7.755], [0.316, 5.029, 7.66], [7.916, 1.505, 9.002], [1.649, 9.291, 14.081], [4.504, 6.445, 7.852], [2.979, 3.756, 7.555], [10.119, 2.463, 14.389], [3.323, 0.012, 10.956], [9.433, 3.889, 16.458], [4.164, 3.02, 8.379], [7.297, 3.126, 11.541], [2.705, 3.88, 20.069], [4.05, 3.232, 5.231], [1.853, 5.964, 9.584], [5.555, 2.891, 5.816], [6.641, 8.972, 16.639], [9.461, 0.794, 8.662], [3.743, 1.508, 8.788], [9.966, 0.881, 7.133], [0.196, 1.897, 11.947], [0.534, 10.145, 6.82], [2.902, 4.169, 5.964], [2.411, 9.718, 8.559], [6.032, 6.045, 9.916], [6.595, 4.036, 5.304], [1.187, 5.792, 12.081], [0.008, 2.388, 6.856], [3.319, 1.45, 13.284], [5.116, 1.384, 15.181], [3.788, 5.617, 11.364], [1.866, 8.884, 15.689], [0.559, 6.25, 8.671], [9.084, 4.483, 5.902], [3.82, 0.076, 12.494], [1.488, 8.949, 7.474], [4.539, 3.901, 9.618], [8.576, 0.774, 6.322], [6.12, 1.372, 5.641], [6.996, 5.216, 7.604], [7.029, 0.372, 6.577], [2.22, 5.246, 11.032], [2.605, 8.134, 6.588], [6.599, 0.377, 8.201], [6.583, 7.89, 6.131], [8.941, 3.618, 18.427], [7.408, 2.239, 18.46], [6.483, 5.532, 25.761], [1.564, 0.284, 23.955], [4.131, 3.634, 21.694], [2.675, 9.031, 24.236], [7.617, 1.911, 15.573], [9.341, 3.782, 23.756], [8.225, 7.407, 20.148], [1.53, 5.626, 20.413], [8.204, 9.034, 22.1], [9.598, 3.812, 21.654], [4.041, 2.034, 25.725], [9.452, 10.47, 18.347], [0.089, 0.281, 25.342], [4.094, 0.285, 23.761], [9.29, 2.034, 25.716], [2.678, 2.034, 24.245], [7.925, 5.531, 24.233], [9.288, 5.537, 25.712], [6.485, 9.027, 25.761], [3.0, 1.966, 22.1], [1.232, 2.032, 25.769], [5.34, 0.278, 25.346], [4.092, 3.781, 23.761], [0.869, 0.255, 14.026], [8.94, 0.266, 13.335], [6.81, 3.779, 23.954], [4.348, 7.214, 21.61], [5.338, 7.279, 25.339], [3.091, 10.347, 19.907], [5.339, 3.78, 25.346], [7.927, 2.031, 24.238], [8.202, 5.662, 22.061], [2.924, 5.476, 22.075], [1.561, 3.782, 23.955], [5.43, 5.402, 21.566], [2.911, 9.049, 22.061], [9.339, 7.281, 23.75], [6.811, 0.28, 23.951], [1.704, 6.112, 17.529], [2.905, 7.252, 20.222], [6.879, 1.95, 20.522], [0.086, 3.782, 25.344], [6.888, 9.06, 20.52], [2.675, 5.534, 24.239], [1.231, 5.534, 25.763], [9.343, 0.286, 23.754], [7.965, 3.806, 20.345], [4.089, 7.279, 23.755], [6.484, 2.028, 25.765], [4.246, 0.302, 21.61], [8.204, 1.978, 22.114], [6.762, 7.378, 16.699], [9.768, 0.412, 21.659], [5.768, 0.264, 20.094], [10.092, 1.987, 18.271], [7.458, 9.82, 17.802], [1.936, 8.816, 18.289], [0.086, 7.281, 25.336], [0.484, 7.36, 20.114], [1.558, 7.282, 23.944], [4.041, 9.03, 25.711], [7.925, 9.03, 24.231], [7.016, 5.765, 20.345], [0.332, 9.093, 21.911], [6.809, 7.281, 23.944], [1.233, 9.028, 25.761], [9.599, 7.368, 21.662], [9.29, 9.032, 25.706], [4.04, 5.534, 25.716], [0.264, 5.54, 21.954], [7.281, 9.482, 15.224], [3.037, 9.362, 13.303], [9.428, 9.348, 14.951], [10.342, 4.472, 19.675], [8.856, 5.034, 13.852], [8.326, 0.278, 20.159], [0.347, 10.316, 19.82], [5.159, 9.574, 16.861], [0.085, 6.249, 13.693], [5.489, 2.009, 21.991], [3.23, 10.183, 17.405], [9.875, 8.512, 17.941], [2.166, 3.496, 17.347], [5.735, 7.391, 20.005], [5.18, 3.23, 19.88], [8.422, 3.55, 14.821], [4.25, 1.568, 17.952], [0.819, 7.726, 17.071], [3.467, 3.482, 15.063], [10.099, 7.349, 15.652], [1.741, 9.0, 20.401], [4.547, 4.593, 17.648], [3.72, 3.232, 18.583], [5.438, 9.014, 21.915], [0.166, 2.16, 21.553], [2.543, 1.161, 15.897], [6.803, 0.718, 13.834], [0.576, 2.137, 16.346], [4.326, 6.168, 15.867], [10.059, 0.215, 16.418], [7.153, 5.182, 18.294], [6.248, 1.206, 17.061], [1.57, 5.422, 14.923], [6.031, 5.64, 16.756], [2.824, 4.99, 16.106], [5.916, 3.975, 11.684]]}, "structure_after_r2SCAN": {"cell_angstrom": [10.5, 10.5, 31.0], "elements": "O O Si O O O O Si Si O O Si O O O Si O O Si Si Si O O Si O O O Si O O Si Si O O O O O Si Si O O O Si Si O O Si O O Si O O O O O O O O O Si O Si Si O O O O Si Si O O Si Hf O O O Hf Hf O O O Hf O Hf O Hf Hf O O Hf Hf O O O O Hf O O O O Hf Hf O Hf Hf O O O O O O O O O Hf Hf Hf Hf O O O O O Hf O O Hf O O O O Hf O O O Hf Hf O O O Hf O O O O O Tm O O O O O Tm O Tm O O O O Nb O Nb O O Nb O Nb O O O Tm Tm O O O Tm O Nb Nb O", "tags": "100010111010110001101101111100110011101101010001000101011110010100001000112212121111212222222122211212122112112211121222122111111112122211221221111111111111111111111111111111111111", "positions_angstrom": [[10.494, 3.37, 9.807], [0.514, 7.755, 8.03], [7.578, 5.099, 6.068], [5.448, 2.96, 7.422], [2.235, 3.565, 10.949], [6.96, 9.418, 5.851], [6.881, 4.389, 15.635], [9.15, 4.221, 9.641], [2.779, 0.458, 9.524], [1.35, 4.02, 5.484], [0.591, 8.246, 13.473], [0.034, 3.964, 6.468], [1.422, 1.249, 9.838], [5.495, 10.355, 12.529], [3.249, 5.728, 5.714], [6.077, 6.374, 8.322], [7.47, 6.648, 5.494], [9.602, 5.814, 9.472], [1.015, 2.54, 10.686], [3.808, 7.034, 6.478], [5.135, 4.926, 10.683], [8.402, 4.178, 11.075], [5.039, 7.69, 5.649], [10.378, 1.142, 13.327], [7.617, 2.586, 13.113], [8.253, 3.133, 8.669], [7.408, 1.737, 10.584], [3.717, 1.776, 14.805], [6.71, 7.757, 7.755], [0.316, 5.029, 7.66], [7.926, 1.504, 9.016], [1.788, 9.164, 14.039], [4.504, 6.445, 7.852], [2.979, 3.756, 7.555], [10.218, 2.296, 14.488], [3.397, -0.034, 10.924], [9.486, 3.668, 16.58], [4.164, 3.02, 8.379], [7.334, 3.092, 11.587], [2.816, 3.655, 20.127], [4.05, 3.232, 5.231], [1.855, 5.971, 9.587], [5.555, 2.891, 5.816], [6.811, 8.766, 16.537], [9.461, 0.794, 8.662], [3.743, 1.508, 8.788], [9.966, 0.881, 7.133], [0.308, 1.928, 12.016], [0.534, 10.145, 6.82], [2.902, 4.169, 5.964], [2.411, 9.718, 8.559], [6.062, 6.039, 9.914], [6.595, 4.036, 5.304], [1.245, 5.686, 12.1], [0.008, 2.388, 6.856], [3.436, 1.386, 13.241], [5.199, 1.239, 15.176], [3.829, 5.604, 11.344], [2.04, 8.726, 15.629], [0.559, 6.25, 8.671], [9.084, 4.483, 5.902], [3.928, 0.015, 12.446], [1.488, 8.949, 7.474], [4.593, 3.89, 9.607], [8.576, 0.774, 6.322], [6.12, 1.372, 5.641], [6.996, 5.216, 7.604], [7.029, 0.372, 6.577], [2.271, 5.218, 11.005], [2.605, 8.134, 6.588], [6.599, 0.377, 8.201], [6.583, 7.89, 6.131], [9.011, 3.352, 18.545], [7.461, 1.989, 18.556], [6.572, 5.238, 25.894], [1.653, -0.01, 24.088], [4.191, 3.354, 21.799], [2.764, 8.737, 24.37], [7.726, 1.688, 15.605], [9.43, 3.488, 23.89], [8.295, 7.117, 20.314], [1.595, 5.35, 20.517], [8.314, 8.774, 22.239], [9.675, 3.511, 21.781], [4.13, 1.74, 25.858], [9.552, 10.206, 18.435], [0.178, -0.014, 25.475], [4.183, -0.01, 23.894], [9.379, 1.739, 25.85], [2.767, 1.739, 24.379], [8.014, 5.237, 24.366], [9.377, 5.242, 25.846], [6.574, 8.733, 25.895], [3.078, 1.696, 22.239], [1.321, 1.738, 25.902], [5.429, -0.016, 25.479], [4.181, 3.487, 23.895], [0.981, 0.124, 13.992], [9.068, 0.191, 13.312], [6.9, 3.485, 24.087], [4.396, 6.928, 21.736], [5.428, 6.984, 25.472], [3.087, 10.137, 20.183], [5.428, 3.486, 25.48], [8.016, 1.736, 24.372], [8.282, 5.359, 22.2], [2.996, 5.209, 22.187], [1.651, 3.488, 24.089], [5.496, 5.093, 21.684], [2.998, 8.702, 22.211], [9.428, 6.986, 23.883], [6.9, -0.014, 24.085], [1.743, 5.937, 17.631], [2.986, 7.0, 20.303], [6.95, 1.648, 20.619], [0.176, 3.487, 25.478], [6.949, 8.758, 20.712], [2.764, 5.239, 24.372], [1.32, 5.24, 25.896], [9.432, -0.009, 23.887], [8.036, 3.512, 20.468], [4.178, 6.985, 23.888], [6.573, 1.734, 25.898], [4.329, 0.024, 21.771], [8.268, 1.663, 22.224], [6.897, 7.175, 16.733], [9.823, 0.106, 21.768], [5.833, -0.054, 20.246], [10.145, 1.723, 18.352], [7.638, 9.667, 17.648], [2.061, 8.686, 18.292], [0.175, 6.987, 25.47], [0.555, 7.076, 20.245], [1.647, 6.988, 24.078], [4.13, 8.735, 25.845], [8.014, 8.736, 24.364], [7.093, 5.468, 20.51], [0.442, 8.816, 22.046], [6.898, 6.987, 24.077], [1.322, 8.734, 25.895], [9.701, 7.079, 21.794], [9.38, 8.738, 25.84], [4.129, 5.24, 25.85], [0.343, 5.242, 22.072], [7.428, 9.224, 15.097], [3.171, 9.284, 13.255], [9.603, 9.239, 14.924], [10.41, 4.179, 19.797], [9.02, 4.841, 13.96], [8.382, -0.031, 20.227], [0.395, 10.024, 19.945], [5.33, 9.379, 16.75], [0.224, 6.12, 13.783], [5.568, 1.747, 22.093], [3.316, 9.895, 17.095], [9.968, 8.216, 18.109], [2.249, 3.3, 17.41], [5.804, 7.103, 20.168], [5.229, 2.898, 19.97], [8.5, 3.387, 14.914], [4.251, 1.222, 17.996], [0.9, 7.565, 17.167], [3.573, 3.38, 15.079], [10.219, 7.271, 15.685], [1.837, 8.745, 20.533], [4.752, 4.127, 17.636], [3.811, 2.904, 18.65], [5.521, 8.715, 22.097], [0.225, 1.856, 21.67], [2.628, 1.049, 15.814], [6.927, 0.574, 13.811], [0.658, 1.93, 16.436], [4.408, 6.046, 16.209], [10.316, -0.088, 16.535], [7.233, 4.966, 18.431], [6.324, 1.007, 17.087], [1.75, 5.345, 15.018], [6.149, 5.437, 16.903], [2.928, 4.804, 16.237], [5.959, 3.956, 11.693]]}, "notes_on_the_results": {"known_limit": "Where our DFT code holds a lanthanide's 4f shell in the core, it uses pslibrary's PAW files with an added f projector. That projector was set by agreement with VASP, so a repeat in VASP isn't wholly independent. "}, "run_times": ["melt and quench of 2 cells with the learned potential PET-MAD, 64 runs (180 atoms): 2,581 to 5,042 s each on 4 vCPUs (AMD EPYC, Intel Xeon).", "r²SCAN relaxation in our DFT code, 128 runs (180 atoms): 157 to 736 s each on 16 vCPUs (AMD EPYC, Intel Xeon).", "HSE06 single point in our DFT code, 4 runs (180 atoms): 952 to 1,019 s each on 16 vCPUs (AMD EPYC)."]}